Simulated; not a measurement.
{"formula": "HgGeSb2", "space_group": "I-42d", "property": "electron–phonon coupling and superconductivity", "method": {"name": "An attempt at harmonic phonons and their coupling to the electrons by linear response in r²SCAN, without spin–orbit coupling", "program": "dft", "known_error": "In our tests on 39 superconductors it gave 0.3 to 5.5 times the measured transition temperature, and typically 1.3 times, on 20 its λ was typically 1.5 times the value inferred from experiment, and a few metals that hardly superconduct, or don't, got transitions of up to 12 K."}, "notes": ["The run wasn't on the structure given, but on the one to which it relaxes again in r²SCAN without dispersion forces."], "caution": "The crystal's structure or ground state is in some doubt; see the notes after the results.", "values": {"electron_phonon_coupling_lambda": null, "superconducting_temperature_K": null}, "structure": {"cell": {"a": 6.351, "c": 12.296}, "sites": [["Hg", "4a", 0, 0, 0], ["Ge", "4b", 0, 0, 0.5], ["Sb", "8d", 0.2674, 0.25, 0.125]], "relaxed_in": "r²SCAN+rVV10", "starting_structure": "a calculated one from the Alexandria database"}, "ground_state": {"method": "r²SCAN+rVV10", "program": "dft", "energy_above_hull_meV_per_atom": 97, "magnetic_order": "none"}, "notes_on_the_results": {"notes": ["No value is given. On its mesh of k-points, and without spin–orbit coupling, r²SCAN gives it a gap of about 0.2 eV, so the linear response wasn't started. The crystal may be a semiconductor, or a semimetal whose small pockets that mesh misses.", "The remaining notes are on the crystal's structure and ground state.", "The ground state's bands, in r²SCAN+rVV10, touch or overlap only slightly, and that functional can close a real gap."]}, "run_times": {"this_property": ["r²SCAN single point, 3 runs (8 atoms): from 7 s (36 k-points) to 15 s (147 k-points) on 4 vCPUs (Intel Xeon), summing to 36 s.", "r²SCAN relaxation (8 atoms, 75 k-points, 5 steps): 14 s on 4 vCPUs (Intel Xeon).", "Together these used 3.3 vCPU-minutes."]}}